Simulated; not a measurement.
{"formula": "K3SbS4", "space_group": "Cmc2_1", "property": "relaxed structure and ground state", "method": {"name": "optB88-vdW", "program": "VASP 6.6.1", "in_general": "The crystal is relaxed with density functional theory in VASP, a plane-wave PAW code, using optB88-vdW, a nonlocal van der Waals functional, with spin. DFT starts from a learned potential's guess (PET-MAD or PET-OMat) where that lies near the starting structure, and from the starting structure too where the guess goes far. A few collinear magnetic orders are tried wherever a moment survives, and the relaxation keeps the starting symmetry unless such an order lowers it. All this is at 0 K, for perfectly ordered crystals, without zero-point energy, spin–orbit coupling or a Hubbard U. VASP gives the energies, forces and stresses, and our own optimiser moves the atoms and the cell, with the stress corrected for the finite cutoff."}, "values": {"volume_Å3_per_atom": 28.58, "density_g_per_cm3": 2.67, "formation_energy_eV_per_atom": -1.014, "band_gap_eV": 2.01, "least_direct_gap_eV": 2.01, "magnetic_order": "none"}, "structure": {"cell": {"a": 10.641, "b": 11.213, "c": 7.666}, "sites": [["K", "4a", 0, 0.2052, 0], ["K", "8b", 0.225, 0.4725, 0.007], ["Sb", "4a", 0, 0.2538, 0.5005], ["S", "4a", 0, 0.0668, 0.3509], ["S", "4a", 0, 0.4127, 0.293], ["S", "8b", 0.1823, 0.2681, 0.6793]], "relaxed_in": "optB88-vdW", "starting_structure": "a measured one from the Crystallography Open Database", "before_relaxation": {"space_group": "Cmc2_1", "cell": {"a": 10.712, "b": 11.289, "c": 7.705}, "sites": [["K", "4a", 0, 0.2007, 0], ["K", "8b", 0.2232, 0.4699, 0.0078], ["Sb", "4a", 0, 0.2547, 0.4996], ["S", "4a", 0, 0.071, 0.3553], ["S", "4a", 0, 0.4091, 0.2957], ["S", "8b", 0.1778, 0.2692, 0.6748]]}}, "measured": ["Measured at an unlisted temperature: a = 10.712 Å, b = 11.289 Å and c = 7.705 Å (Bensch and Dürichen, Zeitschrift für Kristallographie - New Crystal Structures 212, 95, 1997; COD 8103946). The relaxed volume is 1.8% smaller. In the measured cell, the relaxed fractional coordinates put every atom within 0.06 Å of its measured place."], "notes_on_the_results": {"notes": ["Relaxed K₃SbS₄: space group Cmc2_1, 16 atoms in the primitive cell, 28.58 Å³ per atom, 2.67 g/cm³", "Neighbours: K1 has 7 S (5 at 3.11 to 3.26 and 2 at 3.66 Å). K2 has 6 S at 3.16 to 3.43 Å [1 more S at 4.08 Å]. Sb has 4 S (2 at 2.38 and 2 at 2.39 Å) [SbS₄ tetrahedron]. S1 has 1 Sb at 2.39 Å and 4 K (1 at 3.11, 2 at 3.19 and 1 at 3.26 Å). S2 has 1 Sb at 2.39 Å and 5 K (2 at 3.17, 1 at 3.23 and 2 at 3.31 Å). S3 has 1 Sb at 2.38 Å and 5 K at 3.16 to 3.66 Å. The shortest K–K distance is 3.84 Å and K–Sb 3.87 Å.", "Formation energy: −1.014 eV per atom, from bcc K (space group Im-3m), rhombohedral Sb (space group R-3m) and orthorhombic S₈ (space group Fddd).", "Magnetism: no moments survive from a start with parallel spins.", "Band gap (optB88-vdW): 2.01 eV, direct, at Γ."]}, "run_times": {"this_calculation": ["VASP, optB88-vdW single point, 2 runs (16 atoms): 71 s (16 k-points, spin-polarised, light settings) and 81 s (48 k-points) on 32 vCPUs (Intel Xeon).", "The learned potential PET-OMat, finite-difference Hessian to precondition DFT's relaxation (16 atoms): 9 s on 4 vCPUs (Intel Xeon).", "VASP, optB88-vdW relaxation (16 atoms, 16 k-points, 4 steps): 5.9 min on 32 vCPUs (AMD EPYC).", "VASP, optB88-vdW single point with band energies (16 atoms, 3×3×3 k-mesh, bands at 37 k-points): 1.8 min on 32 vCPUs (Intel Xeon).", "Together these used 5.5 vCPU-hours."]}}